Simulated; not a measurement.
{"formula": "CsHoZnTe3", "space_group": "Cmcm", "property": "point defect", "of": {"defect": "Mg on Ho's site"}, "method": {"name": "r²SCAN+rVV10 supercell at one k-point, searched from several starting structures in PBEsol, corrected for its size, and set against HSE06's band edges", "program": "VASP 6.6.1, with our DFT code for the band edges and the permittivity, and pydefect 0.10.1 for the correction", "known_error": "Twenty-four acceptors' levels were 0.26 eV from measured ones on average, and mostly too deep, and localised holes were up to 0.8 eV too deep; formation energies were 0.5 eV off for Schottky and Frenkel pairs, nearly all in halides, and a like calculation of neutral oxygen vacancies was 0.8 eV off."}, "notes": ["Charges from +1 to −1 were calculated, in a supercell of 48 atoms whose images lie 10.6 Å apart. There, at one mean-value k-point, away from Γ, VASP relaxed nine defect structures with PBEsol, and then, with r²SCAN+rVV10, the best at each charge that the defect held. A relaxation stops, often at its first step in the second functional, once it is predicted to gain under 4 meV more in the first or 8 meV in the second, and that gain is counted. One that runs out of steps may have up to 50 meV left. The size correction (after Kumagai and Oba) uses a static permittivity of 7.1 to 13.7 by axis.", "Only the nearest neighbours are listed, so longer bonds may be left out.", "The remaining notes are on the crystal's structure and ground state.", "Ho is calculated as trivalent, with its 4f electrons held in the core, so their moment and levels are left out. Its PAW file is pslibrary's, regenerated with an added f projector that was set by agreement with VASP.", "The gap in r²SCAN+rVV10 is typically 20 to 30% too narrow, by our tests.", "With spin–orbit coupling a gap in r²SCAN+rVV10 is usually too narrow, so it needn't be nearer the real one than the gap without.", "The ground state's values with spin–orbit coupling are our DFT code's without it, plus the changes that VASP finds in r²SCAN, since our DFT code can't add it with our PAW files that hold 4f electrons in the core."], "caution": "The crystal's structure or ground state is in some doubt; see the notes after the results.", "structure": {"cell": {"a": 4.364, "b": 16.744, "c": 11.568}, "sites": [["Cs", "4c", 0, 0.2554, 0.25], ["Ho", "4a", 0, 0, 0], ["Zn", "4c", 0, 0.5402, 0.25], ["Te", "4c", 0, 0.9419, 0.25], ["Te", "8f", 0, 0.3775, 0.5562]], "relaxed_in": "r²SCAN+rVV10", "starting_structure": "a measured one from the Crystallography Open Database"}, "values": {"host_band_gap_eV": 2.07, "stable_charges": [0, -1], "further_charges_may_be_stable": true, "transition_levels": [{"charges": "0/-1", "above_valence_band_eV": 0.28, "below_conduction_band_eV": 1.79, "kind": "hole localised at the defect"}], "formation_energy_with_fermi_level_at_valence_band_top_eV": {"+1": 0.94, "0": 0.62, "-1": 0.9}, "formation_energy_with_fermi_level_in_mid_gap_eV": -0.13, "growth_for_these_energies": {"favours_the_defect": "most", "chemical_potentials_from_elements_at_0_K_eV": {"Mg": -2.11, "Ho": -4.39}, "in_equilibrium_with": ["solid ZnTe from the Materials Project", "solid Cs₂Te₅ from the Materials Project", "solid Cs₂Mg₃Te₄ from OQMD", "solid Cs₂Zn₃Te₄ (structure by analogy)"]}, "unpaired_electrons_outside_4f_shells": {"0": 1, "-1": 0}, "capture_of_a_carrier": {"charge_before": 0, "captures": "electron", "zero_phonon_line_eV": 1.79, "relaxation_energy_eV": 0.78, "mean_phonon_energy_meV": 14, "huang_rhys_factor": 57.0, "classical_barrier_to_nonradiative_capture_eV": 0.32, "emission_peak_if_radiative_eV": 1.01, "emission_width_at_300_K_eV": 0.48}}, "ground_state": {"method": "r²SCAN+rVV10", "program": "our DFT code", "energy_above_hull_meV_per_atom": 0, "magnetic_order_without_4f_moments": "none"}, "notes_on_the_results": {"notes": ["Aligned by the mean electrostatic potential, HSE06's valence-band top lies 0.22 eV below r²SCAN+rVV10's, and its conduction-band bottom 0.15 eV above r²SCAN+rVV10's, whose gap is 1.70 eV with the supercell's settings. These values leave out spin–orbit coupling, which narrows the ground state's gap by 0.23 eV. The 4f electrons of Ho are held in the core, so any band edge, level or trapping that they would bring is left out. Unless it is said below, a deep level stays put while those edges move, so its depth changes by that edge's shift.", "At the level (0/−1) the hole is localised on a pair of Te that were 4.25 Å apart. Its energy is taken from the orbital that it empties, in the distorted cell with that orbital filled, since r²SCAN would spread it out, and moves with the valence-band top from r²SCAN to HSE06. It isn't known whether the defect can turn positive, since no starting structure put a second hole into the first one's distortion.", "At a charge of −1, it has 6 Te at 2.99 to 3.03 Å and 4 Zn at 3.68 Å, where Ho had 6 Te at 3.06 Å and 4 Zn at 3.68 Å. At a charge of 0 the defect has the localised hole. It is shared by two Te, which close from 4.25 to 3.56 Å and hold 41% of its orbital each.", "At a charge of +1 it or the atoms near it can rearrange, but the best such structure that was found misses being stable by 0.32 eV where it comes nearest: it has 6 Te at 2.77 to 3.07 Å and 2 Zn at 3.41 to 3.44 Å, where Ho had 6 Te at 3.06 Å and 4 Zn at 3.68 Å (of which 2 Zn are now 4.09 Å away), and lies 0.6 Å off the site, and 2 Te atoms have moved 0.8 Å towards the defect's site, and two Te have formed a bond of 2.82 Å.", "At a charge of 0 the defect can capture an electron from the conduction-band bottom, which frees 1.79 eV. The atoms then move, by 7.9 amu^½ Å in mass-weighted distance, and give 0.78 eV to phonons, so the emission peaks at 1.01 eV. Of that relaxation, 0.13 eV is the correction for the cell's size, mostly for the ions' polarisation beyond it. The motion and its forces are only those within the cell. By the forces that set off that motion, the phonons' mean energy is 14 meV, and so the Huang–Rhys factor is 57. That makes the band 0.24 eV wide at half its height in the cold, and 0.48 eV at 300 K. The two states' parabolas cross 0.32 eV up, which is the classical barrier to capture without light. Any error in HSE06's gap passes into these energies. Stiff modes rule the phonons' mean energy, so the Huang–Rhys factor is a lower bound. In our tests in GaN, this method's emission peaks were 0.15 to 0.9 eV too low.", "With the Fermi level less than 1.17 eV below the conduction-band bottom its energy is below zero, so it would form until it had pushed the Fermi level back.", "The remaining notes are on the crystal's structure and ground state.", "The ground state's band edges weren't searched for again with spin–orbit coupling, so its gap with that may be too wide."]}, "run_times": {"this_property": ["Our DFT code, r²SCAN single point, 2 runs (12 atoms): 16 s (24 k-points) and 21 s (120 k-points) on 4 vCPUs (AMD EPYC).", "Our DFT code, r²SCAN single point with band energies (12 atoms, 24 k-points, bands at 49 k-points): 11 s on 16 vCPUs (Intel Xeon).", "Our DFT code, r²SCAN single point with band energies (12 atoms, 24 k-points, bands at 8 k-points): 17 s on 4 vCPUs (AMD EPYC).", "Our DFT code, HSE06 single point with band energies (12 atoms, 24 k-points, bands at 1 k-point): 3.4 min on 16 vCPUs (AMD EPYC).", "Our DFT code, r²SCAN single point with band energies (12 atoms, 81 k-points, bands at 4 k-points): 23 s on 4 vCPUs (AMD EPYC).", "Our DFT code, r²SCAN DFPT Γ-point phonons, permittivity and Born charges with their ground state (12 atoms, 48 k-points, 768-point k-mesh for the field's response in a reduced basis): 18 min on 16 vCPUs (AMD EPYC).", "pydefect, finite-size charge corrections, 14 runs: 2 to 3 s each on 4 vCPUs, summing to 32 s.", "Its runs, timed or not, include those on the perfect crystal, and any on an element, but not those behind its hull of competing phases."]}}